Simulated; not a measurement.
{"formula": "Mg3Ni2RhIn3", "space_group": "P-62m", "property": "Bader charges", "method": {"name": "r²SCAN, with Bader's analysis of the density", "program": "our DFT code", "known_error": "In our tests on over 100 crystals, our DFT code's and VASP's mean charges of an element differed by 0.01 e in the median, and by about 0.3 e at most, in perchlorates, where our DFT code's match a calculation with all the electrons."}, "notes": ["A Bader charge is not an oxidation state: in a salt it's usually smaller, and in an alloy it also counts how the atoms share the space.", "Our own script averages the atoms' charges, and gives any maximum of the density on a bond between two like atoms of a non-metal or metalloid to those atoms.", "Electrons between the atoms, as in an electride, count as an atom's unless the density has a maximum there."], "values": {"mean_charges_e": {"Mg": 1.56, "Ni": -0.82, "Rh": -2.16, "In": -0.29}, "mean_basin_volumes_Å3": {"Mg": 5.8, "Ni": 18.9, "Rh": 27.9, "In": 23.2}}, "structure": {"cell": {"a": 7.523, "c": 3.121}, "sites": [["Mg", "3f", 0.2791, 0, 0], ["Ni", "2c", "1/3", "2/3", 0], ["Rh", "1b", 0, 0, 0.5], ["In", "3g", 0.6185, 0, 0.5]], "relaxed_in": "r²SCAN", "starting_structure": "a calculated one from the Alexandria database"}, "ground_state": {"method": "r²SCAN", "program": "our DFT code", "energy_above_hull_meV_per_atom": 106, "magnetic_order": "none"}, "run_times": {"this_property": ["Our DFT code, r²SCAN single point with Bader charges (9 atoms, 784 k-points): 71 s on 4 vCPUs (Intel Xeon)."]}}